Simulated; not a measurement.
{"formula": "Zr4NbGa3", "space_group": "I4/mcm", "property": "electric field gradients and quadrupole couplings", "method": {"name": "r²SCAN", "program": "dft", "known_error": "In our tests on 74 crystals, none a known magnet or with a U, 83 quadrupole couplings lay typically 10% from the measured ones, but small ones can be far off, and in four salts with nearly degenerate d orbitals Fe's Mössbauer splittings were mostly 1.6 to 3 times too large."}, "notes": ["The gradients are for atoms at rest. Vzz is the tensor's principal value of largest size. A coupling is the size of eQVzz/h, for the isotope's tabulated quadrupole moment Q (Stone, IAEA, INDC(NDS)-0833, 2021). A site's number counts its element's sites in the structure's order.", "The gradients are those of the magnetic state, whose order, uneven filling of the orbitals or slight distortion can give a site a gradient or an asymmetry that the structure's symmetry forbids. Where it makes a site's atoms differ, the largest is given. An NQR line leaves out the hyperfine field of that order, which would split it."], "caution": "Some of these results are doubtful; see the notes after them.", "structure": {"cell": {"a": 10.781, "c": 5.317}, "sites": [["Zr", "16k", 0.0811, 0.2212, 0], ["Nb", "4b", 0, 0.5, 0.25], ["Ga", "4a", 0, 0, 0.25], ["Ga", "8h", 0.1581, 0.6581, 0]], "relaxed_in": "r²SCAN", "starting_structure": "a calculated one from the Materials Project"}, "values": {"sites": {"Zr": {"Vzz_1e21_V_per_m2": 2.94, "asymmetry": 0.91, "isotope": "91Zr", "quadrupole_coupling_size_MHz": 12.5, "highest_NQR_line_MHz": 3.36}, "Nb": {"Vzz_1e21_V_per_m2": 9.25, "asymmetry": 0.0, "isotope": "93Nb", "quadrupole_coupling_size_MHz": 71.6, "highest_NQR_line_MHz": 11.9}, "Ga1": {"Vzz_1e21_V_per_m2": 6.33, "asymmetry": 0.0, "Vzz_axis": "along c (towards a neighbouring Ga)", "isotope": "69Ga", "quadrupole_coupling_size_MHz": 26.2, "highest_NQR_line_MHz": 13.1}, "Ga2": {"Vzz_1e21_V_per_m2": -1.74, "asymmetry": 0.81, "Vzz_axis": "at right angles to c", "isotope": "69Ga", "quadrupole_coupling_size_MHz": 7.19, "highest_NQR_line_MHz": 3.97}}}, "ground_state": {"method": "r²SCAN", "program": "dft", "energy_above_hull_meV_per_atom": 1, "magnetic_order": "antiferromagnetic", "kind_of_order_is_decided_in_this_method": false}, "notes_on_the_results": {"notes": ["By Löwdin's projections, Ga1's p orbital along the axis of Vzz holds 0.72 electrons, and the two across it 0.93 each on average; Ga2's p orbital along the axis of Vzz holds 0.87 electrons, and the two across it 0.89 each on average. These counts move charge from anions to cations, so they compare only between sites with like neighbours, and to about 0.03 electron. In our tests such counts followed large changes of a gradient, but not always those of about 10%.", "At Zr and Nb, a coarser mesh of k-points may change the gradient by up to a quarter, or by 0.04 × 10²¹ V/m² where it is small.", "Where the asymmetry is near 1, Vzz's sign and axis say little.", "The remaining notes are on the crystal's structure and ground state.", "The magnetic order is undecided, since the lowest states are too close to rank with confidence. DFT often gives a metal weak moments that the real one lacks, so this one's may not be real."]}, "run_times": {"this_property": ["r²SCAN single point with electric field gradients, 2 runs (32 atoms, spin-polarised): 47 s (80 k-points) and 60 s (160 k-points) on 16 vCPUs (AMD EPYC).", "r²SCAN single point (32 atoms, 160 k-points, spin-polarised): 76 s on 16 vCPUs (AMD EPYC).", "Together these used 49 vCPU-minutes."]}}